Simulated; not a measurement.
{"formula": "CrAu6Al2", "space_group": "Fmmm", "property": "altermagnetism and spin splitting", "method": {"name": "r²SCAN", "program": "dft", "known_error": "Its classing of a given order agreed with a second analysis for all 137 antiferromagnets in our tests, so it is as sure as the calculated order and structure."}, "notes": ["The values leave out spin–orbit coupling.", "The remaining notes are on the crystal's structure and ground state.", "r²SCAN puts the magnetic metals Cr, Fe and Co too low in energy beside many of their compounds, so one that has been made can seem unstable, most of all where that element is among its competing phases.", "r²SCAN can give a metal moments that are too large, or that the real one lacks, and can choose the wrong order."], "values": {"is_altermagnet": false, "largest_spin_moment_within_a_sphere_μB": 3.56}, "structure": {"cell": {"a": 4.661, "b": 9.044, "c": 14.086}, "sites": [["Cr", "4a", 0, 0, 0], ["Au", "8h", 0, 0.3387, 0], ["Au", "16m", 0, 0.1536, 0.1709], ["Al", "8i", 0, 0, 0.342]], "relaxed_in": "r²SCAN", "starting_structure": "a calculated one from the Alexandria database"}, "ground_state": {"method": "r²SCAN", "program": "dft", "energy_above_hull_meV_per_atom": 2, "magnetic_order": "antiferromagnetic"}, "notes_on_the_results": {"notes": ["In the calculated order, spins are parallel out to 5.09 Å, and opposed in all of the Cr–Cr pairs at 7.42 Å and in none at 8.33 Å. The real crystal's pattern can be another.", "It isn't an altermagnet, since a translation takes one spin's atoms to the other's, which makes the two spins' bands the same at every k-point. None of the orders that were searched is one."]}}